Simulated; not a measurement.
{"formula": "Ni2Cu5Zn5", "space_group": "C2/m", "property": "electric field gradients and quadrupole couplings", "method": {"name": "r²SCAN", "program": "our DFT code", "known_error": "In our tests on 74 crystals, 83 quadrupole couplings of various elements lay typically 10% from the measured ones, and within 25% four times in five, though small ones can be far off."}, "notes": ["The gradients are for atoms at rest. Vzz is the tensor's principal value of largest size. A coupling is the size of eQVzz/h, for the isotope's tabulated quadrupole moment Q (Stone, IAEA, INDC(NDS)-0833, 2021). A site's number counts its element's sites in the structure's order.", "The gradient at Ni is less sure than the known error says. In our repeats of gradients over 0.3 × 10²¹ V/m² that passed our other checks, our DFT code's and VASP's sizes differed by over a quarter at 17 of 48 sites of Ni and 12 of 44 of Ir, against 4% of all others."], "caution": "Some of these results are doubtful; see the notes after them.", "values": {"sites": {"Ni": {"Vzz_1e21_V_per_m2": 1.6, "asymmetry": 0.42, "isotope": "61Ni", "quadrupole_coupling_size_MHz": 6.29, "highest_NQR_line_MHz": 3.23}, "Cu1": {"Vzz_1e21_V_per_m2": 3.32, "asymmetry": 0.43, "Vzz_axis": "at 48° to its shortest bond (to Zn)", "isotope": "63Cu", "quadrupole_coupling_size_MHz": 17.7, "highest_NQR_line_MHz": 9.1}, "Cu2": {"Vzz_1e21_V_per_m2": -1.15, "asymmetry": 0.71, "Vzz_axis": "at 33° to its shortest bond (to Ni)", "isotope": "63Cu", "quadrupole_coupling_size_MHz": 6.11, "highest_NQR_line_MHz": 3.3}, "Cu3": {"Vzz_1e21_V_per_m2": -1.15, "asymmetry": 0.3, "Vzz_axis": "along a", "isotope": "63Cu", "quadrupole_coupling_size_MHz": 6.12, "highest_NQR_line_MHz": 3.11}, "Zn1": {"Vzz_1e21_V_per_m2": -1.76, "asymmetry": 0.26, "isotope": "67Zn", "quadrupole_coupling_size_MHz": 5.19, "highest_NQR_line_MHz": 1.54}, "Zn2": {"Vzz_1e21_V_per_m2": 1.59, "asymmetry": 0.35, "isotope": "67Zn", "quadrupole_coupling_size_MHz": 4.69, "highest_NQR_line_MHz": 1.38}, "Zn3": {"Vzz_1e21_V_per_m2": 1.06, "asymmetry": 0.99, "isotope": "67Zn", "quadrupole_coupling_size_MHz": 3.13, "highest_NQR_line_MHz": 0.829}}}, "structure": {"cell": {"a": 11.084, "b": 3.64, "c": 8.046, "beta": 117.29}, "sites": [["Ni", "4i", 0.3325, 0, 0.9983], ["Cu", "2a", 0, 0, 0], ["Cu", "4i", 0.0855, 0, 0.7559], ["Cu", "4i", 0.1682, 0, 0.5022], ["Zn", "2d", 0, 0.5, 0.5], ["Zn", "4i", 0.2491, 0, 0.2373], ["Zn", "4i", 0.4214, 0, 0.7585]], "relaxed_in": "r²SCAN", "starting_structure": "a calculated one from the Alexandria database"}, "ground_state": {"method": "r²SCAN", "program": "our DFT code", "energy_above_hull_meV_per_atom": 35, "magnetic_order": "none"}, "notes_on_the_results": {"notes": ["At Cu2, a coarser mesh of k-points changes the gradient by 7%.", "At Cu3, a coarser mesh of k-points changes the gradient by 9%.", "By Löwdin's projections, Cu1's d orbitals hold 9.80 electrons, and dxy + dx²−y² − (dxz + dyz)/2 − dz² is 0.00, with z along the axis of Vzz; Cu2's d orbitals hold 9.80 electrons, and dxy + dx²−y² − (dxz + dyz)/2 − dz² is 0.00, with z along the axis of Vzz; Cu3's d orbitals hold 9.82 electrons, and dxy + dx²−y² − (dxz + dyz)/2 − dz² is 0.00, with z along the axis of Vzz. These counts move charge from anions to cations, so they compare only between sites with like neighbours, and to about 0.03 electron. A positive imbalance makes Vzz more positive, but uneven p orbitals, which aren't counted, often outweigh it.", "At Ni, Zn1, Zn2 and Zn3, a coarser mesh of k-points may change the gradient by up to a quarter, or by 0.04 × 10²¹ V/m² where it is small.", "Where the asymmetry is near 1, Vzz's sign and axis say little."]}, "run_times": {"this_property": ["Our DFT code, r²SCAN single point with electric field gradients, 2 runs (12 atoms): 15 s (735 k-points) and 34 s (1,344 k-points) on 16 vCPUs (AMD EPYC).", "Our DFT code, r²SCAN single point (12 atoms, 735 k-points): 17 s on 16 vCPUs (AMD EPYC).", "Together these used 18 vCPU-minutes."]}}